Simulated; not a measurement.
{"formula": "Li3(TeO3)(OH)", "space_group": "P2_1/m", "property": "Seebeck coefficient against doping and temperature", "of": {"carriers": "electrons"}, "method": {"name": "Boltzmann equation at a constant relaxation time, on r²SCAN's bands with spin–orbit coupling and without rVV10", "program": "The DFT code and BoltzTraP2 26.3.1", "known_error": "In our only tests with gaps over 1 eV in r²SCAN, on three oxides and TiCoSb, whose gaps reach 2.2 eV, it fell short of all 14 measured coefficients, typically by a third."}, "notes": ["BoltzTraP2 interpolated the bands from 271 k-points that symmetry leaves distinct, and misses further points near the edges by about 1 meV.", "Each mass is that of one parabolic band with as many electrons and the same conductivity or Seebeck coefficient.", "The values without an axis are for grains of all orientations side by side. In so low a symmetry the axes are the conductivity's principal ones, which are found anew at each doping and temperature.", "While one sign of carrier conducts, the coefficient depends on how the relaxation time changes with energy, and not on its length. The second set of values has scattering in proportion to the density of states, which in doped crystals missed measurements by more, nearly always falling short, and sometimes had the wrong sign.", "Doping only moves the Fermi level in the static crystal's bands, which is crude at 10²¹ per cm³. Phonon drag and polarons are left out, and whether the crystal can be so doped or so heated isn't calculated.", "The remaining notes are on the crystal's structure and ground state.", "The gap in r²SCAN+rVV10 is typically 20 to 30% too narrow, by our tests."], "caution": "Some of these results are doubtful; see the notes after them.", "values": {"net_doping_per_cm3": [1e+18, 1e+19, 1e+20, 1e+21], "seebeck_coefficient_microvolt_per_K": {"300 K": [-658, -460, -266, -95], "600 K": [-739, -541, -344, -155], "900 K": [-782, -584, -386, -193]}, "seebeck_coefficient_with_scattering_by_density_of_states_microvolt_per_K": {"300 K": [-585, -388, -206, -76], "600 K": [-697, -499, -304, -130], "900 K": [-749, -551, -354, -166]}, "seebeck_coefficient_by_axis_microvolt_per_K": {"best conducting": {"300 K": [-653, -455, -265, -101], "600 K": [-737, -539, -341, -146], "900 K": [-769, -571, -372, -222]}, "second": {"300 K": [-654, -456, -255, -114], "600 K": [-767, -568, -371, -184], "900 K": [-813, -615, -417, -174]}, "third": {"300 K": [-670, -472, -280, -59], "600 K": [-708, -510, -312, -125], "900 K": [-755, -557, -359, -171]}}, "conductivity_over_relaxation_time_1e18_per_ohm_m_s": {"300 K": [0.013, 0.13, 1.3, 11], "600 K": [0.011, 0.11, 1.1, 9.9], "900 K": [0.0097, 0.097, 0.97, 9.1]}, "conductivity_over_relaxation_time_by_axis_1e18_per_ohm_m_s": {"best conducting": {"300 K": [0.016, 0.16, 1.5, 14], "600 K": [0.013, 0.13, 1.3, 12], "900 K": [0.012, 0.12, 1.1, 11]}, "second": {"300 K": [0.012, 0.12, 1.2, 10], "600 K": [0.011, 0.11, 1.1, 11], "900 K": [0.011, 0.11, 1.1, 11]}, "third": {"300 K": [0.011, 0.11, 1.1, 8.1], "600 K": [0.0086, 0.086, 0.84, 6.5], "900 K": [0.0067, 0.067, 0.66, 5.7]}}, "fermi_level_above_the_conduction_band_bottom_eV": {"300 K": [-0.13, -0.07, -0.01, 0.09], "600 K": [-0.32, -0.2, -0.08, 0.07], "900 K": [-0.53, -0.35, -0.17, 0.03]}, "conductivity_mass_in_electron_masses": {"300 K": [2.2, 2.2, 2.2, 2.6], "600 K": [2.6, 2.6, 2.6, 2.9], "900 K": [2.9, 2.9, 2.9, 3.1]}, "seebeck_mass_in_electron_masses": {"300 K": [3.6, 3.6, 3.6, 3.4], "600 K": [3.4, 3.4, 3.3, 3.2], "900 K": [3.1, 3.1, 3.1, 3.0]}, "highest_power_factor_over_relaxation_time_1e10_W_per_m_K2_s": {"300 K": 12, "600 K": 24, "900 K": 34}, "doping_at_that_power_factor_per_cm3": {"300 K": 4e+20, "600 K": 9e+20, "900 K": 1e+21}, "seebeck_coefficient_at_that_power_factor_microvolt_per_K": {"300 K": -160, "600 K": -167, "900 K": -193}, "gap_of_these_bands_eV": 4.12}, "structure": {"cell": {"a": 5.388, "b": 6.299, "c": 6.55, "beta": 113.53}, "sites": [["Li", "2e", 0.2195, 0.25, 0.1508], ["Li", "4f", 0.2468, 0.5165, 0.8433], ["H", "2e", 0.0411, 0.25, 0.458], ["Te", "2e", 0.6728, 0.25, 0.6744], ["O", "2e", 0.0505, 0.25, 0.8144], ["O", "2e", 0.9806, 0.25, 0.2984], ["O", "4f", 0.4032, 0.5257, 0.1735]], "relaxed_in": "r²SCAN+rVV10", "starting_structure": "a measured one from the Crystallography Open Database"}, "ground_state": {"method": "r²SCAN+rVV10", "program": "dft", "energy_above_hull_meV_per_atom": 0, "magnetic_order": "none"}, "notes_on_the_results": {"notes": ["The bands have a gap of 4.12 eV, against a gap of 4.13 eV without spin–orbit coupling.", "Within 0.3 eV of their bottom, the conduction bands have minima at the zone-boundary point k = (0.5, 0, −0.5) (one valley), at the zone-boundary point k = (0.5, 0, 0) (one valley, 0.02 eV higher) and at a point near k = (0.4, 0, −0.17) (2 valleys, 0.21 eV higher). Here k is in the reciprocal axes of the conventional cell. Valleys with a barrier of under 15 meV between them count as one.", "The highest power factor is sought among the dopings of 10¹⁷ to 10²¹ per cm³ that give the coefficient the carriers' own sign, and leave the Fermi level within 0.5 eV of the gap. At 900 K it is still rising at one of those limits."]}, "run_times": {"this_property": ["r²SCAN single point (18 atoms, 48 k-points): 7 s on 4 vCPUs (AMD EPYC).", "r²SCAN single point (18 atoms, 180 k-points): 7 s on 16 vCPUs (AMD EPYC).", "r²SCAN single point with band energies (18 atoms, 48 k-points, bands at 124 k-points): 8 s on 16 vCPUs (AMD EPYC).", "r²SCAN single point with band energies, 2 runs (18 atoms, 48 k-points): 6 s (bands at 10 k-points) and 12 s (bands at 36 k-points) on 4 vCPUs (AMD EPYC).", "r²SCAN+SOC single point with band energies, 2 runs (18 atoms, 48 k-points): 19 s (bands at 62 k-points) and 50 s (bands at 249 k-points) on 16 vCPUs (AMD EPYC).", "BoltzTraP2, band interpolation and Boltzmann transport (18 atoms, 11 bands, 271 irreducible k-points): 4 s on 4 vCPUs (AMD EPYC).", "BoltzTraP2, band interpolation and search for valleys (18 atoms, 11 bands, 271 irreducible k-points): 2 s on 4 vCPUs (AMD EPYC).", "Together these used 24 vCPU-minutes."]}}